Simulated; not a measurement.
{"formula": "VRhGa2", "space_group": "P4/mmm", "property": "magnetic ground state among collinear orders", "method": {"name": "r²SCAN", "program": "dft", "known_error": "On metals of V to Ni other than oxides and halides in our tests, it told rightly whether a magnet has a net moment or is an antiferromagnet in 82 of 96, made strong magnets' net moments 14% too large on average, and gave moments to 13 of 22 that have no magnetic order. Its competing phases and elements may have used any of our builds. Put on one zero, their energies agreed within 0.13 meV per atom in nine of ten, but about one magnetic run in fifty ended in another state."}, "notes": ["The moments are spins alone, and a site's is that within a sphere whose radius is about 0.4 of its atom's shortest bond.", "Plain r²SCAN's moments in the antiferromagnetic metals that we tested were about right where the measured ones are large, but 1 to 2 μB too high where those are about 2 μB or less. Plain r²SCAN also gives moments, small or large, to many metals that have no magnetic order."], "caution": "Some of these results are doubtful; see the notes after them.", "structure": {"cell": {"a": 2.957, "c": 6.46}, "sites": [["V", "1a", 0, 0, 0], ["Rh", "1b", 0, 0, 0.5], ["Ga", "2h", 0.5, 0.5, 0.2646]], "relaxed_in": "r²SCAN", "starting_structure": "a calculated one from the Alexandria database"}, "values": {"magnetic_order": "antiferromagnetic", "kind_of_order_is_decided_in_this_method": true, "net_moment_μB_per_formula_unit": 0.0, "site_moments_μB": {"V": [1.98, -1.98]}, "list_of_orders": [{"order": "the ground state's order (spins opposed in all of the V–V pairs at 2.96 Å and all at 6.46 Å)", "energy_meV_per_magnetic_atom": -130}, {"order": "spins opposed in half of the V–V pairs at 2.96 Å and none at 6.46 Å (1.3 μB on V)", "energy_meV_per_magnetic_atom": -22}, {"order": "no moments", "energy_meV_per_magnetic_atom": 0}, {"order": "spins opposed in all of the V–V pairs at 2.96 Å and none at 6.46 Å", "energy_meV_per_magnetic_atom": 2.7}]}, "ground_state": {"method": "r²SCAN", "program": "dft", "energy_above_hull_meV_per_atom": 75}, "notes_on_the_results": {"notes": ["By their coarse meshes of k-points, the list's energies can be several meV off.", "Spins are opposed in all of the V–V pairs at 2.96 Å and in none at 4.18 Å. The spins form alternating (111) layers, 2.0 Å apart. Only some starts reach its moments, and DFT often gives such a metal moments that the real one lacks, so this one's may not be real.", "This is the lowest state found from 14 collinear starts. The list's distances and energies, per V, are from rougher runs with fewer k-points, on one structure close to the final one. With the two compared states relaxed and with the full k-points, this state lies 73 meV per V below the state without moments."]}}